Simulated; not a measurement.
{"formula": "Sr2Nb2O7", "space_group": "Cmc2_1", "property": "the electronic and static permittivities, Born charges and optical vibrations at Γ", "method": {"name": "the dielectric response, starting from the crystal as relaxed in B3LYP", "program": "our DFT code", "run_in": "B3LYP", "as_run": ["Our DFT code calculated the response to a field and the vibrations at Γ by perturbation theory in B3LYP, for the relaxed crystal. The force constants come from a coarser k-mesh than usual, and are corrected by the change that r²SCAN shows between the two."], "by_quantity": ["birefringence: B3LYP, of the electrons alone, at long wavelengths; in size", "refractive index: B3LYP, of the electrons alone, at long wavelengths"], "in_general": "Perturbation theory gives the electronic permittivity and, except in most magnets, the Born charges. Where it can't take the ground state's functional, another stands in. Harmonic vibrations give the ions' part. Against measurements, r²SCAN's electronic permittivity was typically 5% off (HSE06's 2%), at worst 31% high or 66% low, and the top frequency 3%. Across 120 crystals, r²SCAN's static permittivity was typically 4% off below 20, and 21% above. Our DFT code gives the electrons' response and force constants. A repeat uses VASP. Our own scripts take slopes where runs give only forces or Berry phases, impose symmetry and sum rules, find the modes, and apply Gonze and Lee's formulas."}, "notes": ["Our DFT code calculated the response to a field and the vibrations at Γ by perturbation theory in B3LYP, for the relaxed crystal. The force constants come from a coarser k-mesh than usual, and are corrected by the change that r²SCAN shows between the two."], "values": {"electronic_permittivity": 4.03, "static_permittivity": 63.5, "refractive_index": 2.008, "birefringence": 0.108, "lowest_optical_vibration_at_Γ_in_cm⁻¹": 45, "highest_vibration_at_Γ_without_the_longitudinal_shift_in_cm⁻¹": 862, "highest_vibration_at_Γ_with_the_longitudinal_shift_in_cm⁻¹": 874}, "structure": {"cell": {"a": 3.965, "b": 27.374, "c": 5.797}, "sites": [["Sr", "4a", 0, 0.0509, 0], ["Sr", "4a", 0, 0.2106, 0.4454], ["Nb", "4a", 0, 0.3398, 0.4744], ["Nb", "4a", 0, 0.4421, 1.0027], ["O", "4a", 0, 0.0484, 0.5355], ["O", "4a", 0, 0.1499, 0.007], ["O", "4a", 0, 0.2881, 0.6878], ["O", "4a", 0, 0.3009, 0.2184], ["O", "4a", 0, 0.3919, 0.7964], ["O", "4a", 0, 0.4069, 0.3041], ["O", "4a", 0, 0.4928, 0.766]], "relaxed_in": "B3LYP", "starting_structure": "a measured one from the Crystallography Open Database"}, "notes_on_the_results": {"notes": ["Electronic permittivity ε∞, with the ions held: 4.25 along a, 3.81 along b and 4.04 along c, with a mean of 4.03. Well below the gap and above the vibrations, the mean gives a refractive index of 2.008, and the birefringence is 0.108.", "Born charges in e, as means over directions, with their range over an element's sites: Sr +2.44 to +2.72, Nb +6.61 to +6.62, O −2.92 to −2.22.", "Static permittivity, with the ions free and the cell held: 123 along a, 31.7 along b and 35.9 along c, with a mean of 63.5. Of the 59.4 that the ions add to the mean, 17.3 comes from the vibration at 55 cm⁻¹ (kinetic energy 83% Nb), 12.2 from that at 163 cm⁻¹ (65% O and 27% Nb) and 8.12 from that at 90 cm⁻¹ (67% Sr and 23% Nb). The lowest vibration that adds 0.1 or more is at 47 cm⁻¹ (56% Sr, 30% O and 14% Nb), and adds 3.74. The polar vibrations' mean frequency, weighted by what each adds and taken over inverse squares, is 74 cm⁻¹.", "Optical vibrations at Γ, without the longitudinal shift, run from 45 to 862 cm⁻¹, and number 63. The lowest one's kinetic energy is 89% Nb, and the highest one's 91% O. With the field that a long polar wave brings, the highest frequency in any direction is 874 cm⁻¹."]}, "run_times": {"this_calculation": ["Our DFT code, B3LYP DFPT Γ-point phonons with their ground state (22 atoms, 15 k-points): 46 min on 16 vCPUs (AMD EPYC).", "Our DFT code, r²SCAN DFPT Γ-point phonons with their ground state, 2 runs (22 atoms): 43 s (15 k-points) and 64 s (40 k-points) on 16 vCPUs (AMD EPYC).", "Our DFT code, B3LYP single point (22 atoms, 15 k-points): 24 s on 16 vCPUs (AMD EPYC).", "Our DFT code, B3LYP DFPT permittivity and Born charges with their ground state (22 atoms, 15 k-points): 4.5 min on 16 vCPUs (AMD EPYC).", "Together these used 14 vCPU-hours."]}}